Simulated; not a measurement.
{"formula": "VWMo", "space_group": "I4mm", "property": "plasma frequency and Fermi velocity", "method": {"name": "r²SCAN", "program": "The DFT code and BoltzTraP2 26.3.1", "known_error": "In our tests on 28 metals, its plasma frequencies missed the measured ones by 13% in the median and were mostly too high, most of all in the magnets Fe and FeSn, at 1.7 and 2.6 times the measured."}, "notes": ["BoltzTraP2 interpolated the bands from 957 irreducible k-points. The sums over the Fermi surface are at 300 K, without spin–orbit coupling. The plasma frequency is Drude's, unscreened. All electrons are taken to have one mean free path λ, which isn't calculated. Correlations that make electrons heavier are left out."], "values": {"plasma_frequency_eV": 6.85, "rms_fermi_velocity_1e5_m_per_s": 8.33, "resistivity_times_mean_free_path_1e-16_ohm_m2": 9.04, "lowest_plasma_frequency_eV": 6.6, "highest_plasma_frequency_eV": 6.97, "resistivity_times_mean_free_path_along_best_axis_1e-16_ohm_m2": 8.75, "resistivity_times_mean_free_path_along_worst_axis_1e-16_ohm_m2": 9.67}, "structure": {"cell": {"a": 3.098, "c": 9.276}, "sites": [["V", "2a", 0, 0, 0], ["W", "2a", 0, 0, 0.3335], ["Mo", "2a", 0, 0, 0.6639]], "relaxed_in": "r²SCAN", "starting_structure": "a calculated one from the Open Quantum Materials Database"}, "ground_state": {"method": "r²SCAN", "program": "dft", "energy_above_hull_meV_per_atom": 0, "magnetic_order": "none"}, "notes_on_the_results": {"notes": ["The plasma frequency is 6.97 eV in the ab plane and 6.60 along c, with a root mean square of 6.85. On their own k-mesh, these sums have 0.38 states per eV and atom at the Fermi level.", "The resistivity times λ is 8.75 × 10⁻¹⁶ Ω m² in the ab plane and 9.67 along c, with a harmonic mean of 9.04."]}, "run_times": {"this_property": ["r²SCAN single point with band energies, 5 runs (3 atoms, 972 k-points): from 9 s (bands at 161 k-points) to 13 s (bands at 957 k-points) on 4 vCPUs (AMD EPYC), summing to 55 s.", "BoltzTraP2, band interpolation and Boltzmann transport, 3 runs (3 atoms, 6 bands): from 10 s (161 irreducible k-points) to 15 s (957 irreducible k-points) on 4 vCPUs (AMD EPYC), summing to 38 s.", "Together these used 6.2 vCPU-minutes."]}}